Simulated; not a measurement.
{"formula": "AgSnP2Se6", "space_group": "C2", "property": "Bader charges", "method": {"name": "r²SCAN+rVV10, with Bader's analysis of the density", "program": "our DFT code", "known_error": "In our tests on over 100 crystals, our DFT code's and VASP's mean charges of an element differed by 0.01 e in the median, and by about 0.3 e at most, in perchlorates, where our DFT code's match a calculation with all the electrons."}, "notes": ["A Bader charge is not an oxidation state: in a salt it's usually smaller, and in an alloy it also counts how the atoms share the space.", "Our own script averages the atoms' charges, and gives any maximum of the density on a bond between two like atoms of a non-metal or metalloid to those atoms.", "Electrons between the atoms, as in an electride, count as an atom's unless the density has a maximum there.", "The values leave out spin–orbit coupling."], "values": {"mean_charges_e": {"Ag": 0.37, "Sn": 1.08, "P": 0.43, "Se": -0.38}, "mean_basin_volumes_Å3": {"Ag": 19.4, "Sn": 20.6, "P": 14.7, "Se": 30.5}}, "structure": {"cell": {"a": 6.568, "b": 11.387, "c": 7.095, "beta": 107.9}, "sites": [["Ag", "2a", 0, 0, 0], ["Sn", "2a", 0, 0.6642, 0], ["P", "4c", 0.0547, 0.3313, 0.1681], ["Se", "4c", 0.2429, 0.1714, 0.2641], ["Se", "4c", 0.2349, 0.3335, 0.7403], ["Se", "4c", 0.2479, 0.4896, 0.2665]], "relaxed_in": "r²SCAN+rVV10", "starting_structure": "a calculated one, made by putting other elements into a structure from the Materials Project or the Crystallography Open Database and relaxing it with the learned potential PET-OMat"}, "ground_state": {"method": "r²SCAN+rVV10", "program": "our DFT code", "energy_above_hull_meV_per_atom": 18, "magnetic_order": "none"}, "run_times": {"this_property": ["Our DFT code, r²SCAN+rVV10 single point with Bader charges (10 atoms, 384 k-points): 34 s on 16 vCPUs (AMD EPYC)."]}}